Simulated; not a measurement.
{"material": "amorphous Sn₆₇Al₃₃ oxide", "nominal_atomic_percent": {"Al": 11.64, "O": 64.73, "Sn": 23.63}, "how_its_cells_were_made": "The learned potential PET-MAD-S 1.6 cooled 6 melts of about 102 atoms (starting temperature 3400 to 4000 K) at 75 to 88 K/ps, with its pressure corrected to DFT's, to 45% of their starting temperature, and then to 300 K in a few ps. VASP, in r²SCAN+rVV10 without spin, then relaxed each glass's atoms and volume at 0 K. Springs kept the hot anions from pairing. So fast a quench leaves more disorder than a real glass has, and the composition may really crystallise or unmix.", "cell": "Number 2 of 6. One cell's values scatter about the glass's.", "atoms_in_the_cell": {"Al": 12, "O": 66, "Sn": 24}, "structure": {"method": "A learned potential's quench, last relaxed in r²SCAN+rVV10 by our DFT code.", "cubic_cell_side_angstrom": 10.56, "positions_angstrom": {"Al": [[1.55, 0.17, 1.08], [6.91, 10.18, 5.37], [6.8, 7.23, 10.39], [0.41, 9.83, 3.42], [5.57, 9.21, 8.74], [1.53, 5.45, 6.74], [1.87, 2.18, 5.89], [0.2, 9.57, 8.96], [8.25, 8.64, 7.88], [4.76, 1.09, 6.97], [10.34, 6.96, 3.91], [7.02, 2.8, 5.25]], "O": [[5.7, 7.44, 4.56], [0.62, 7.88, 9.42], [4.59, 0.13, 8.44], [3.08, 1.63, 7.18], [5.74, 2.55, 6.6], [8.79, 6.91, 0.23], [3.85, 2.32, 10.02], [4.71, 4.29, 8.3], [7.04, 8.3, 1.38], [0.31, 8.58, 4.67], [7.07, 10.16, 8.25], [1.6, 7.22, 6.91], [1.54, 1.9, 1.29], [4.42, 8.11, 7.81], [5.72, 4.14, 4.7], [2.85, 7.59, 0.36], [1.61, 4.41, 2.75], [5.24, 8.28, 10.25], [6.62, 3.45, 1.54], [6.76, 5.45, 10.32], [7.85, 1.06, 5.92], [0.89, 0.31, 9.91], [9.04, 9.36, 9.62], [7.02, 5.82, 2.53], [2.01, 9.53, 8.15], [6.7, 2.49, 9.72], [8.56, 3.83, 5.08], [4.79, 0.58, 2.32], [7.23, 8.68, 6.31], [1.17, 0.38, 5.77], [6.65, 5.51, 6.9], [3.27, 1.83, 4.61], [9.92, 9.59, 7.27], [8.35, 3.88, 7.71], [5.21, 0.06, 5.58], [0.23, 5.53, 5.24], [2.02, 10.53, 3.02], [6.02, 0.28, 0.2], [0.87, 2.53, 4.35], [9.75, 0.46, 4.01], [3.12, 10.31, 0.29], [7.28, 9.76, 3.72], [2.61, 5.62, 8.3], [6.86, 7.75, 8.66], [9.26, 1.37, 8.62], [1.14, 5.34, 10.53], [1.53, 2.79, 9.06], [0.12, 4.97, 7.82], [9.77, 5.59, 2.64], [9.1, 6.95, 7.78], [1.67, 7.05, 3.19], [4.2, 3.06, 2.3], [8.51, 0.37, 1.08], [8.63, 6.79, 4.84], [3.15, 8.96, 5.22], [3.8, 4.96, 0.54], [3.99, 6.17, 5.88], [9.28, 4.32, 10.13], [9.14, 3.02, 2.38], [4.03, 5.91, 2.84], [4.22, 8.76, 2.91], [2.46, 3.98, 6.13], [0.18, 2.46, 6.75], [9.29, 8.11, 2.85], [6.75, 1.93, 3.76], [0.26, 9.62, 1.63]], "Sn": [[8.27, 1.17, 2.87], [2.32, 5.97, 1.52], [2.34, 2.56, 2.89], [1.42, 9.03, 6.25], [10.16, 6.17, 9.46], [10.3, 4.03, 3.78], [5.74, 7.24, 6.57], [9.06, 8.84, 1.02], [5.45, 4.56, 2.76], [5.26, 2.06, 0.84], [3.84, 10.52, 4.0], [2.9, 4.14, 9.61], [7.38, 7.7, 3.46], [2.64, 7.56, 8.91], [4.73, 9.46, 1.15], [10.15, 3.13, 8.61], [8.82, 5.47, 6.37], [7.75, 0.74, 9.72], [4.46, 4.22, 6.28], [2.72, 0.86, 9.09], [9.79, 0.82, 6.18], [6.67, 4.25, 8.73], [3.56, 7.28, 4.15], [8.34, 4.73, 1.34]]}}, "density": {"method": "The volume that VASP's r²SCAN+rVV10 gave after the learned potential's quench.", "known_error": "It was 4% from the measured density (root mean square) in 45 oxide glasses and dense films.", "g_per_cm3": 5.96}, "thermal_conductivity": {"method": "Calculated by the harmonic theory of Allen and Feldman, in r²SCAN+rVV10 without spin, by our plane-wave PAW DFT code. That relaxed the cell's atoms again at its volume, to 0.003 eV/Å, and found its force constants by perturbation theory, at 500 eV and Γ. They were interpolated to 4×4×4 wavevectors, with the long-ranged forces of the Born charges. A mode's diffusivity sums its couplings to the others by the heat flux, and we gave that sum's delta function a Gaussian's standard deviation of 1.2 meV, which is four spacings of the lower half of the modes. The modes have Bose–Einstein statistics, and the structure is frozen at every temperature. Anharmonicity, the long free paths of sound waves, any electrons' heat and a film's interfaces are left out.", "known_error": "It usually reads low, and it failed its check on films. For about 55 bulk oxide glasses at room temperature, it gave a median 0.8 of the measured value, and 0.65 to 1.1 for eight in ten. About a quarter of those were measured as diffusivities, which we multiplied by our own heat capacities. For 19 oxide and nitride films the median was 0.8 too, but that range was 0.5 to 1.6, and it predicted the changes between one laboratory's films no better than assuming none. In–Zn and In–Ga–Zn oxides read 0.45 to 0.75, and no oxide of Hf or Zr could be checked. Other temperatures are nearly unchecked, and the cold values can be much lower still, as Si₃N₄'s was at 100 K.", "at_300_k_w_per_m_k": 0.916, "along_x_y_and_z_at_300_k_w_per_m_k": [0.933, 0.895, 0.919], "by_temperature_w_per_m_k": {"100 K": 0.423, "150 K": 0.606, "200 K": 0.743, "250 K": 0.843, "300 K": 0.916, "400 K": 1.01, "500 K": 1.06, "600 K": 1.09}}, "dielectric_response": {"method": "Perturbation theory in r²SCAN+rVV10 by our DFT code, on a shifted 2×2×2 mesh, with the ions' part from the harmonic modes at Γ. One soft mode can dominate that part in a cell.", "known_error": "These weren't themselves checked against measurements. In 356 oxide cells both constants were a median 2% above those of a method in VASP, whose static constant erred by about 25% against measured oxides. That one was 1.6 to 1.8 times too high for five of nine films with much La or Zr, and only 0.4 to 0.6 of the four highest measured constants, those of Nb₂O₅, SrTa₂O₆, LaLuO₃ and a bismuth borate.", "electronic_dielectric_constant": 4.03, "static_dielectric_constant": 15.9, "mean_born_charges_e": {"Al": 3.03, "O": -2.05, "Sn": 4.12}}, "run_times": ["r²SCAN+rVV10 relaxation, perturbation theory with a field and Allen–Feldman sums in our DFT code (102 atoms): 467 s on 16 vCPUs (AMD EPYC)."]}